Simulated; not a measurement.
{"formula": "Dy3ONS2", "space_group": "C2/m", "property": "refractive index and optical absorption", "method": {"name": "r²SCAN by independent particles, moved to HSE06's gap, without excitons, local fields, phonons or spin–orbit coupling", "program": "our DFT code", "known_error": "We have no test with 4f electrons held in the core, and in our tests on 54 other crystals with direct gaps over 1.2 eV, it missed the refractive index measured below the gap by 3% on average."}, "notes": ["The 4f electrons of Dy are held in the core, so every transition from or to them is missing, and the real crystal can absorb light below these onsets.", "The onsets share the error of HSE06's gap. In our tests on six semiconductors with 4f electrons in the core, HSE06's gap was narrower than the measured one, mostly an edge of absorption, by 0.35 eV on average and by up to 0.6.", "Coordinates of k are in the reciprocal axes of the conventional cell.", "The remaining notes are on the crystal's structure and ground state.", "Dy is calculated as trivalent, with its 4f electrons held in the core, so their moment and levels are left out. Its PAW file is pslibrary's, regenerated with an added f projector that was set by agreement with VASP.", "The gap in r²SCAN is usually too narrow, but the 4f levels that are left out, above all Pr's and Tb's, can really lie inside a wide gap, and make the real one narrower still."], "structure": {"cell": {"a": 15.109, "b": 3.814, "c": 9.506, "beta": 99.61}, "sites": [["Dy", "4i", 0.0526, 0, 0.2631], ["Dy", "4i", 0.1966, 0, 0.6721], ["Dy", "4i", 0.3896, 0, 0.0552], ["O", "4i", 0.4601, 0, 0.8613], ["N", "4i", 0.095, 0, 0.8059], ["S", "4i", 0.2151, 0, 0.1519], ["S", "4i", 0.3653, 0, 0.5295]], "relaxed_in": "r²SCAN", "starting_structure": "a calculated one, made by putting other elements into a structure from the Materials Project or the Crystallography Open Database and relaxing it with the learned potential PET-OMat"}, "values": {"refractive_index_at_long_wavelengths": 2.32, "electronic_permittivity": 5.4, "refractive_index_at_589_nm": 2.42, "refractive_index_at_589_nm_by_polarisation": {"at 38° from a": 2.4, "at 48° from c": 2.42, "along b": 2.45}, "birefringence_at_long_wavelengths": 0.038, "birefringence_at_589_nm": 0.046, "abbe_number": 18, "onset_of_direct_absorption_at_1_per_μm_eV": 3.68, "onset_above_band_gap_eV": 0.49, "onset_of_direct_absorption_at_10_per_μm_eV": 4.01, "direct_absorption_at_589_nm_per_μm": 0, "efficiency_of_an_ideal_solar_cell_0.5_μm_thick_by_direct_absorption_percent": 0.8}, "ground_state": {"method": "r²SCAN", "program": "our DFT code", "energy_above_hull_meV_per_atom": 7, "magnetic_order_without_4f_moments": "none"}, "notes_on_the_results": {"notes": ["Every transition is moved up by 0.65 eV, which makes the least direct gap 3.30 eV, as in HSE06. The band gap in HSE06 is 3.18 eV, and without phonons nothing is absorbed between the two.", "The transition across r²SCAN's least direct gap, at a point near k = (0.12, 0, −0.15), is weak: its Kane energy 2|p|²/m is 0.04 eV, as a mean over polarisations. The first transition at that point whose mean Kane energy is 1 eV or more lies 1.28 eV higher.", "Direct absorption that is under 1 per μm, but can still matter in a thick piece, begins at the least direct gap of 3.30 eV.", "Some polarisation reaches 1 per μm at 3.58 eV, and at 3.79 eV all of them do, a spread of 0.21 eV. The first polarisation lies at 42° from c and the last at 16° from a, 74° apart.", "Up to 10 eV, the mean ε₂, smoothed by 0.1 eV, has a peak of 7.6 at 7.9 eV.", "Sunlight (AM1.5G) offers 1.1 mA/cm² above the band gap of 3.18 eV, of which a film 500 nm thick on a mirror, with no reflection at its front, absorbs 0.3 by direct transitions. With only the radiative loss of a perfect absorber with that gap, a film's efficiency would be 0.8%."]}, "run_times": {"this_property": ["Our DFT code, HSE06 single point with band energies (14 atoms, 36 k-points, bands at 5 k-points): 3.3 min on 16 vCPUs (Intel Xeon).", "Our DFT code, r²SCAN single point with independent-particle optics (14 atoms, 60 k-points, 139 bands, k·p interpolation between the k-points): 92 s on 4 vCPUs (Intel Xeon).", "Our DFT code, r²SCAN single point with independent-particle optics (14 atoms, 60 k-points, 1 k-point for the optics, 56 empty bands): 42 s on 4 vCPUs (Intel Xeon).", "Together these used 62 vCPU-minutes."]}}